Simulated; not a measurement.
{"formula": "Pd3Bi2S2", "space_group": "I2_13", "property": "electron–phonon coupling and superconductivity", "method": {"name": "Harmonic phonons and their coupling to the electrons by linear response in r²SCAN, without spin–orbit coupling, and then the isotropic Eliashberg equations, with an assumed μ* of 0.13, the conventional value (arXiv:cond-mat/9604124), which we take at the phonons' root mean square energy", "program": "dft", "known_error": "In our tests on 39 superconductors it gave 0.3 to 5.5 times the measured transition temperature, and typically 1.3 times, on 20 its λ was typically 1.5 times the value inferred from experiment, and a few metals that hardly superconduct, or don't, got transitions of up to 12 K."}, "notes": ["The mesh of phonons stands for a supercell 15 Å wide. The electrons' smearing of 0.4 eV, with which the phonons were calculated, can hide a weak charge-density wave. For the sums over the Fermi surface, the phonons and their coupling were interpolated onto a much denser mesh.", "Spin–orbit coupling is left out, which may matter with Bi.", "A transition temperature of zero means that none was found down to 0.1 K."], "values": {"electron_phonon_coupling_lambda": 0.38, "lambda_by_the_element_that_moves": {"Pd": 0.16, "Bi": 0.18, "S": 0.04}, "three_lowest_branches_share_of_lambda_percent": 20, "most_strongly_coupled_share_of_the_zone_that_gives_half_of_lambda_percent": 48, "superconducting_temperature_K": 0.0, "superconducting_temperature_at_other_mu_star_K": {"0.10": 0.23, "0.16": 0}, "superconducting_temperature_anisotropic_K": 0.0, "sommerfeld_coefficient_with_phonon_enhancement_mJ_per_K2_per_mol_of_formula_units": 5.0, "states_of_both_spins_at_fermi_level_per_eV_per_atom": 0.22, "plasma_energy_eV": 3.4, "root_mean_square_fermi_speed_1e6_m_per_s": 0.65, "coupling_weighted_logarithmic_mean_phonon_energy_meV": 7.4, "coupling_weighted_root_mean_square_phonon_energy_meV": 12, "lambda_times_mean_square_phonon_energy_meV2": 51, "phonon_energy_below_which_half_of_lambda_lies_meV": 6.6, "highest_phonon_energy_meV": 40}, "structure": {"cell": {"a": 8.389}, "sites": [["Pd", "12b", 0.2814, 0, 0.25], ["Bi", "8a", 0.005, 0.005, 0.005], ["S", "8a", 0.2774, 0.2774, 0.2774]], "relaxed_in": "r²SCAN", "starting_structure": "a calculated one from the Materials Project"}, "ground_state": {"method": "r²SCAN", "program": "dft", "energy_above_hull_meV_per_atom": 0, "magnetic_order": "none"}, "notes_on_the_results": {"notes": ["With an eighth of the points on the mesh for the Fermi surface, λ comes out within 1%. The full mesh's density of states is within 3% of the converged one. The phonons' own mesh wasn't refined."]}, "run_times": {"this_property": ["r²SCAN single point, 2 runs (14 atoms): 7 s (32 k-points) and 18 s (7×7×7 k-mesh) on 4 vCPUs.", "r²SCAN relaxation (14 atoms, 5×5×5 k-mesh, 2 steps): 9 s on 4 vCPUs (Intel Xeon 6975P-C).", "r²SCAN DFPT electron–phonon coupling with its ground state, Boltzmann resistivity and Eliashberg equations (14 atoms, 4×4×4 k-mesh, 2×2×2 q-mesh, 12×12×12 fine k- and q-mesh): 12 min on 60 vCPUs (Intel Xeon).", "Together these used 12 vCPU-hours."]}}